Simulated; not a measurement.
{"material": "amorphous Si₄₇Se₅₃", "family": "selector and phase-change alloys", "design": {"base": "Se", "second": "Si", "second_percent": 47, "third": null, "third_percent": 0, "fourth": null, "fourth_percent": 0}, "nominal_atomic_percent": {"Se": 53.0, "Si": 47.0}, "method": "One cell of this glass, which learned potentials quenched from the melt and DFT then relaxed. One cell's values scatter about the glass's. The melts were cooled under a load, which was chosen to bring six trial glasses near their measured densities. So fast a quench leaves more disorder than a real glass has, and the composition may really crystallise or unmix. VASP then calculated the cells in r²SCAN+rVV10 at one k-point, without spin. A cell counts as relaxed if no force is over 0.15 eV/Å. A learned potential proposes how the ions follow a strain or a field, and directions in which it slides are pinned. That can leave one cell's modulus a fifth too high. The moduli are Voigt's averages, an upper bound. Neighbours are counted within 0.4 Å of the sum of their covalent radii but not across four-membered rings, and their means are over the atoms. The mean bond length averages each kind of bond's median. The formation energy is from the elements' crystals and molecules, whose runs had their own cutoff and k-meshes, with no correction. The electrons' responses are plain r²SCAN's. The spectrum is of independent electrons on a finer mesh, with the empty bands raised by HSE06's shift. Tauc's line is fitted where α is 100,000 to 400,000 per cm. The index is at 1550 nm, from that spectrum alone. The index leaves out the defects' absorption, below the Tauc gap or under 0.25 eV in r²SCAN. A nearly gapless cell's index can be a fifth from the others'.", "check_against_measurements": {"summary": "Against measurements on chalcogenide films and glasses, this method's mean error, and its root-mean-square error in a change, were: density 3% low and 4% (32 cases, and 1 with no value); Young's modulus 14% low and 20% (32 cases); index 7% high and 11% (18 cases); dielectric constant κ 4% high and 24% (8 cases, and 2 with no value); Tauc gap 22% low and 29% (27 cases). Over amorphous materials of all sorts, they were 1% high and 2% for 50 bond lengths, and 1% high and 13% for 53 coordination numbers. Between like materials the Tauc gap did no better than predicting no change. There were too few cases to judge dielectric constant κ. No formation energy or thermal conductivity was compared.", "properties": {"density": {"bar": "met", "least_change_taken_as_resolved": "10%"}, "Young's modulus": {"bar": "missed, with an error in a change of 20%, against a bar of 13% and 44% for predicting no change", "least_change_taken_as_resolved": "22%"}, "refractive index": {"bar": "missed, with an error in a change of 11%, against a bar of 3.5% and 22% for predicting no change", "least_change_taken_as_resolved": "13%"}, "mean bond length": {"bar": "missed, with an error in a change of 2.7% among films, against a bar of 2% and 22% for predicting no change", "least_change_taken_as_resolved": "4%"}, "mean coordination number": {"bar": "missed, with an error in a change of 13% (15% among films), against a bar of 10% and 69% for predicting no change", "least_change_taken_as_resolved": "17%"}}, "failed": {"Tauc gap, between like materials": "an error in a change of 29%, against a bar of 9% and 24% for predicting no change"}}, "atoms_in_the_cell": {"Se": 53, "Si": 47}, "density_g_per_cm3": 3.237, "youngs_modulus_gpa": 30.676, "mean_coordination": 2.96, "mean_bond_length_angstrom": 2.32, "formation_energy_ev_per_atom": -0.257, "static_dielectric_constant": 7.784, "refractive_index": 2.46, "tauc_gap_ev": 1.791, "bulk_modulus_gpa": 20.862, "shear_modulus_gpa": 12.222, "electronic_dielectric_constant": 5.897, "hse06_gap_between_levels_at_gamma_ev": 1.507, "failures": [], "structure_from_the_learned_potential": {"cubic_cell_side_angstrom": 14.146, "positions_angstrom": {"Se": [[8.818, 2.966, 0.137], [11.771, 11.141, 11.836], [4.802, 10.803, 8.308], [12.157, 11.012, 1.108], [8.522, 0.767, 9.53], [3.279, 1.526, 6.301], [5.991, 6.459, 3.897], [1.796, 10.06, 10.039], [10.947, 5.671, 12.727], [10.286, 9.306, 8.894], [9.895, 4.642, 3.661], [12.547, 4.573, 6.505], [8.321, 11.322, 10.3], [9.914, 8.533, 5.504], [7.281, 6.129, 7.161], [3.068, 1.293, 10.019], [12.206, 12.206, 8.078], [3.294, 0.495, 13.673], [6.032, 2.829, 8.324], [12.37, 3.94, 0.966], [5.947, 2.591, 11.738], [4.902, 6.092, 12.512], [3.619, 13.136, 4.087], [4.833, 8.848, 1.174], [6.549, 13.704, 6.382], [6.073, 12.014, 0.979], [13.786, 5.318, 9.887], [7.969, 7.476, 11.313], [1.734, 7.212, 11.998], [13.595, 1.696, 8.742], [14.012, 0.316, 0.574], [11.358, 1.814, 11.918], [0.021, 13.422, 11.166], [1.635, 3.167, 1.732], [11.941, 1.425, 3.423], [7.814, 6.461, 0.865], [1.62, 12.824, 7.467], [0.861, 8.847, 0.763], [9.25, 9.565, 14.044], [1.997, 11.744, 1.108], [5.354, 3.29, 1.213], [6.488, 3.056, 4.849], [5.967, 10.188, 4.828], [3.501, 7.537, 6.505], [13.075, 10.865, 4.838], [5.703, 13.156, 11.93], [1.346, 4.896, 4.767], [9.184, 11.556, 3.214], [7.74, 0.734, 2.214], [8.958, 3.99, 10.383], [11.078, 7.414, 2.093], [9.486, 2.977, 7.056], [0.83, 2.978, 12.14]], "Si": [[13.297, 5.194, 4.329], [3.303, 0.065, 8.118], [5.338, 1.643, 13.743], [2.142, 6.38, 3.174], [2.106, 5.31, 1.049], [12.532, 7.311, 13.031], [12.591, 13.915, 9.554], [12.275, 8.781, 5.476], [12.782, 7.414, 3.626], [5.491, 1.759, 6.39], [7.393, 3.858, 6.824], [6.872, 13.943, 0.004], [7.027, 13.215, 10.155], [2.494, 10.774, 7.992], [2.696, 11.251, 3.087], [9.173, 13.305, 13.772], [13.82, 8.303, 7.248], [3.94, 7.426, 4.256], [11.937, 3.67, 3.168], [13.904, 9.174, 9.458], [12.208, 1.64, 1.127], [1.472, 1.834, 14.037], [12.857, 6.371, 8.127], [9.726, 6.103, 10.823], [7.154, 5.985, 12.873], [0.697, 8.2, 2.936], [11.434, 8.953, 0.368], [0.845, 1.288, 10.53], [5.382, 13.005, 8.37], [10.322, 1.243, 13.86], [9.514, 6.691, 6.859], [1.072, 10.05, 4.345], [7.284, 12.782, 2.765], [10.514, 0.176, 10.57], [5.715, 12.415, 4.454], [13.835, 7.37, 11.007], [4.408, 5.253, 0.441], [9.881, 11.473, 1.034], [9.83, 12.389, 11.667], [0.588, 6.763, 13.947], [10.701, 7.052, 8.856], [5.705, 6.786, 1.658], [7.812, 3.768, 12.368], [10.288, 4.735, 5.884], [1.788, 9.099, 6.405], [4.333, 9.53, 3.309], [12.049, 10.536, 9.662]]}}, "structure_relaxed_by_dft": {"cubic_cell_side_angstrom": 14.136, "positions_angstrom": {"Se": [[8.858, 3.013, 0.135], [11.775, 11.127, 11.786], [4.791, 10.75, 8.29], [12.19, 11.075, 1.059], [8.513, 0.728, 9.452], [3.241, 1.528, 6.344], [5.957, 6.456, 3.89], [1.787, 9.982, 10.021], [10.947, 5.691, 12.682], [10.245, 9.296, 8.901], [9.911, 4.658, 3.663], [12.548, 4.524, 6.493], [8.301, 11.306, 10.365], [9.892, 8.529, 5.487], [7.286, 6.146, 7.109], [3.105, 1.175, 10.069], [12.164, 12.228, 8.043], [3.32, 0.475, 13.754], [5.997, 2.872, 8.322], [12.356, 3.958, 0.94], [6.001, 2.552, 11.735], [4.873, 6.048, 12.517], [3.642, 13.131, 4.07], [4.782, 8.856, 1.169], [6.562, 13.72, 6.396], [6.192, 11.97, 0.97], [13.734, 5.292, 9.89], [7.923, 7.476, 11.3], [1.718, 7.131, 11.985], [13.633, 1.683, 8.74], [13.994, 0.311, 0.579], [11.34, 1.812, 11.885], [0.016, 13.392, 11.155], [1.615, 3.169, 1.766], [11.936, 1.448, 3.412], [7.777, 6.488, 0.861], [1.631, 12.761, 7.43], [0.88, 8.822, 0.751], [9.289, 9.579, 14.049], [1.885, 11.762, 1.141], [5.353, 3.286, 1.238], [6.435, 3.059, 4.842], [5.986, 10.184, 4.766], [3.495, 7.515, 6.494], [13.039, 10.828, 4.792], [5.692, 13.204, 11.922], [1.36, 4.958, 4.826], [9.261, 11.602, 3.23], [7.746, 0.76, 2.214], [8.947, 4.008, 10.364], [11.064, 7.489, 2.122], [9.463, 2.962, 7.033], [0.885, 2.968, 12.15]], "Si": [[13.302, 5.201, 4.335], [3.296, 0.017, 8.119], [5.349, 1.648, 13.749], [2.13, 6.382, 3.171], [2.093, 5.293, 1.064], [12.525, 7.323, 13.03], [12.575, 13.918, 9.554], [12.256, 8.75, 5.492], [12.776, 7.402, 3.634], [5.461, 1.765, 6.402], [7.366, 3.858, 6.808], [6.898, 13.96, 0.009], [7.013, 13.191, 10.141], [2.484, 10.716, 7.978], [2.662, 11.26, 3.08], [9.175, 13.321, 13.762], [13.801, 8.261, 7.246], [3.919, 7.449, 4.237], [11.953, 3.691, 3.142], [13.863, 9.148, 9.449], [12.2, 1.652, 1.104], [1.489, 1.819, 14.061], [12.834, 6.328, 8.111], [9.704, 6.126, 10.798], [7.135, 5.975, 12.862], [0.689, 8.197, 2.93], [11.485, 8.985, 0.378], [0.878, 1.265, 10.545], [5.374, 12.952, 8.349], [10.312, 1.254, 13.842], [9.52, 6.685, 6.837], [1.065, 10.035, 4.356], [7.329, 12.789, 2.786], [10.487, 0.186, 10.536], [5.731, 12.424, 4.445], [13.809, 7.351, 11.016], [4.392, 5.23, 0.464], [9.901, 11.508, 1.028], [9.843, 12.406, 11.668], [0.564, 6.724, 13.954], [10.691, 7.053, 8.833], [5.667, 6.793, 1.649], [7.827, 3.774, 12.366], [10.286, 4.717, 5.888], [1.764, 9.052, 6.404], [4.302, 9.549, 3.306], [12.021, 10.55, 9.61]]}}, "run_times": ["melt and quench on a learned NEP in LAMMPS, and an anneal on PET-MAD-S 1.6, 6 runs (100 atoms): 1,243 to 1,873 s each on 4 vCPUs (AMD EPYC).", "r²SCAN+rVV10 relaxation in VASP, 6 runs (100 atoms): 239 to 1,357 s each on 16 vCPUs (AMD EPYC, Intel Xeon).", "r²SCAN response to a field in VASP, 3 runs (100 atoms): 1,744 to 2,015 s each on 16 vCPUs (AMD EPYC).", "r²SCAN+rVV10 force constants in VASP, 3 runs (100 atoms): 387 to 1,050 s each on 16 vCPUs (AMD EPYC, Intel Xeon).", "r²SCAN+rVV10 elastic constants in VASP, 6 runs (100 atoms): 806 to 1,376 s each on 16 vCPUs (AMD EPYC, Intel Xeon).", "HSE06 levels in VASP, 4 runs (100 atoms): 167 to 260 s each on 16 vCPUs (AMD EPYC, Intel Xeon).", "r²SCAN optical spectrum in VASP, 4 runs (100 atoms): 433 to 663 s each on 16 vCPUs (AMD EPYC).", "r²SCAN response to a field in VASP, with no result: 76 s on 16 vCPUs (AMD EPYC)."]}